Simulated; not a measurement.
{"material": "GaN with Zn on 8.33% of the cation sites and Nb on 4.17% of the cation sites, stress-free", "wanted": "its permittivity, stiffness and piezoelectric constants", "series": ["GaN with 4 X on cation sites and 2 Nb on cation sites, in a cell of 48 formula units, stress-free: the element X changes", "GaN with 2n Zn on cation sites and n Nb on cation sites, in a cell of 48 formula units, stress-free: the number n changes", "GaN with 4 Zn on cation sites and 2 X on cation sites, in a cell of 48 formula units, stress-free: the element X changes"], "method": "Plane-wave PAW DFT in our DFT code, at 0 K, in a neutral periodic cell of 48 formula units, Ga42Zn4Nb2N48, with a smooth cutoff centred at 570 eV (510 in HSE06). Structures were searched with the learned potential PET-MAD, and relaxed on the forces of r²SCAN+rVV10. The cations are in one fixed quasi-random arrangement. The cell's a and c are relaxed, and it keeps its hexagonal shape. Values in r²SCAN, PBEsol, LDA and HSE06 are each relaxed again in that functional, on its own lattice. Gaps are between the last filled and the first empty level on four k-points that include Γ, after a search for lower electronic states. Optical permittivities and Born charges are by perturbation theory, on k-points that our DFT code refines. The ions' harmonic response, the stiffness and the Berry phases are by finite differences on a shifted 2×2×2 k-mesh, and in HSE06 on those four points.", "definitions": "Permittivities are relative and at fixed strain, stiffnesses are at fixed field, and piezoelectric constants are the proper ones. All are those of one domain, with no part from moving walls, hopping defects or a change of phase. Axis 3 is c, from a cation to the anion that it bonds along c, and the tensors are averaged about it. d33f = e33/C33 and e31f = e31 − e33·C13/C33 are a clamped film's, kt² = e33²/(e33² + ε₀·ε33·C33), and the sound speed is the longitudinal one at open circuit. The effective polar frequency is that at which one vibration with all the Born charges' strength would give the ions' part of the permittivity. The shifts are means along axis 3, for a field or a strain along it, and linearity is tested only there. Coordinations are Hoppe's effective ones.", "known_errors": ["Mean errors of r²SCAN+rVV10 against measurements at room temperature, with marks that were set beforehand: undoped wurtzites' stiffness, 5% on 15 values (mark 10%); undoped wurtzites' piezoelectric constants, 17% on 6 values (mark 20%); undoped wurtzites' static permittivity, 8% on 5 values (mark 15%); d33 in wurtzite alloys other than AlScN, 57% on 4 values (mark 30%), which misses; their gain in d33, 37% on 6 changes with doping (mark 50%); wurtzites' optical permittivity, 12% on 11 values (mark 10%) and 37% on 5 changes with doping (mark 50%), which misses.", "For GaN alone, the sizes were off by these amounts: static permittivity +0 to +1% (2 values); stiffness −2 to +5% (5 values); optical permittivity +1% (1 value).", "Most alloys' measured values are films' or resonators', and laboratories differ by up to about half, so that error may not all be the method's. Strained films, GaN's piezoelectric constants and hosts other than AlN, GaN and ZnO weren't checked against measurements.", "Against denser k-meshes, in three alloys, the semilocal permittivities, stiffnesses and e33 moved by 0.2% at most, and the shears' e by under 2%.", "In 8 polar cells VASP, along our DFT code's patterns of shifts, differed on average by 12.6% in the ions' part of ε33, 1.2% in e33 and 0.3% in C33.", "In 12 nitride alloys, the standard deviation between two or three quasi-random arrangements was 0 to 8% in e33, 1 to 12% in d33f and 0 to 5% in ε33."], "phases": {"wurtzite": {"static_permittivity_33": {"r²SCAN+rVV10": 11.44, "r²SCAN": 11.54, "PBEsol": 12.19, "LDA": 11.69, "HSE06": 11.16}, "static_permittivity_11": {"r²SCAN+rVV10": 10.24, "r²SCAN": 10.32, "PBEsol": 10.89, "LDA": 10.48, "HSE06": 9.95}, "optical_permittivity_33": {"r²SCAN+rVV10": 5.85, "r²SCAN": 5.83, "PBEsol": 6.4, "LDA": 6.21, "HSE06": 5.44}, "optical_permittivity_11": {"r²SCAN+rVV10": 5.67, "r²SCAN": 5.66, "PBEsol": 6.19, "LDA": 6.01, "HSE06": 5.29}, "e33_C_per_m2": {"r²SCAN+rVV10": 0.87, "r²SCAN": 0.8, "PBEsol": 0.83, "LDA": 0.91, "HSE06": 0.82}, "e31_C_per_m2": {"r²SCAN+rVV10": -0.42, "r²SCAN": -0.39, "PBEsol": -0.41, "LDA": -0.45, "HSE06": -0.39}, "e15_C_per_m2": {"r²SCAN+rVV10": -0.29, "r²SCAN": -0.26, "PBEsol": -0.27, "LDA": -0.3, "HSE06": -0.26}, "d33_pm_per_V": {"r²SCAN+rVV10": 3.3, "r²SCAN": 3.0, "PBEsol": 3.3, "LDA": 3.4, "HSE06": 3.1}, "d31_pm_per_V": {"r²SCAN+rVV10": -1.6, "r²SCAN": -1.5, "PBEsol": -1.7, "LDA": -1.7, "HSE06": -1.5}, "d15_pm_per_V": {"r²SCAN+rVV10": -3.2, "r²SCAN": -2.9, "PBEsol": -3.2, "LDA": -3.4, "HSE06": -2.9}, "d33f_pm_per_V": {"r²SCAN+rVV10": 2.36, "r²SCAN": 2.19, "PBEsol": 2.4, "LDA": 2.45, "HSE06": 2.25}, "e31f_C_per_m2": {"r²SCAN+rVV10": -0.67, "r²SCAN": -0.6, "PBEsol": -0.65, "LDA": -0.72, "HSE06": -0.62}, "thickness_coupling_kt2_percent": {"r²SCAN+rVV10": 2.0, "r²SCAN": 1.7, "PBEsol": 1.8, "LDA": 2.1, "HSE06": 1.8}, "C33_GPa": {"r²SCAN+rVV10": 368, "r²SCAN": 364, "PBEsol": 348, "LDA": 372, "HSE06": 365}, "C11_GPa": {"r²SCAN+rVV10": 340, "r²SCAN": 337, "PBEsol": 321, "LDA": 342, "HSE06": 342}, "C12_GPa": {"r²SCAN+rVV10": 135, "r²SCAN": 130, "PBEsol": 127, "LDA": 138, "HSE06": 131}, "C13_GPa": {"r²SCAN+rVV10": 104, "r²SCAN": 100, "PBEsol": 98, "LDA": 107, "HSE06": 101}, "C44_GPa": {"r²SCAN+rVV10": 89, "r²SCAN": 90, "PBEsol": 84, "LDA": 88, "HSE06": 92}, "sound_speed_along_c_km_per_s": {"r²SCAN+rVV10": 7.84, "r²SCAN": 7.81, "PBEsol": 7.64, "LDA": 7.8, "HSE06": 7.83}, "gap_eV": {"r²SCAN+rVV10": 2.11, "r²SCAN": 2.11, "PBEsol": 1.66, "LDA": 1.87, "HSE06": 3.0}, "lattice_constants_A": {"r²SCAN+rVV10": [3.195, 5.191], "r²SCAN": [3.202, 5.202], "PBEsol": [3.199, 5.201], "LDA": [3.169, 5.155], "HSE06": [3.204, 5.196]}, "what_explains_them_in_r²SCAN+rVV10": {"c_over_a": 1.625, "mean_u": 0.3771, "least_and_most_buckling_of_a_column_A": [0.58, 0.66], "volume_per_cation_site_A3": 22.95, "density_g_per_cm3": 6.103, "by_element": {"Ga": {"coordination": 4.0, "bond_A": 1.945, "bader_charge_e": 1.67, "born_charge_11_33_e": [2.68, 2.81], "shift_against_N_pm_per_MV_per_cm": 0.25, "shift_against_N_pm_per_percent_of_strain": 0.86}, "Zn": {"coordination": 4.0, "bond_A": 2.019, "bader_charge_e": 1.12, "born_charge_11_33_e": [1.9, 1.99], "shift_against_N_pm_per_MV_per_cm": 0.28, "shift_against_N_pm_per_percent_of_strain": 1.09}, "Nb": {"coordination": 3.9, "bond_A": 1.946, "bader_charge_e": 2.37, "born_charge_11_33_e": [3.84, 4.42], "shift_against_N_pm_per_MV_per_cm": 0.27, "shift_against_N_pm_per_percent_of_strain": 1.74}, "N": {"coordination": 4.0, "bond_A": 1.951, "bader_charge_e": -1.65, "born_charge_11_33_e": [-2.66, -2.81]}}, "largest_shear_stress_that_the_held_shape_leaves_GPa": 0.3, "effective_polar_frequency_11_33_per_cm": [538, 512], "ions'_part_of_the_permittivity_33": {"linear": 5.59, "between fields of ±1 MV/cm": 5.59}, "with_the_ions_clamped": {"e33_C_per_m2": -0.92, "C33_GPa": 446}, "ions'_part_of_e33_C_per_m2": {"linear": 1.79, "between strains of ±0.5%": 1.79}}}}, "changes": {"from": "GaN, stress-free", "the wurtzite phase's static permittivity along c": {"r²SCAN+rVV10": 0.9, "r²SCAN": 0.91, "PBEsol": 1.0, "LDA": 0.99, "HSE06": 0.88, "methods_agree_on_the_sign": "yes"}, "the wurtzite phase's e33, in C/m²": {"r²SCAN+rVV10": 0.08, "r²SCAN": 0.07, "PBEsol": 0.08, "LDA": 0.1, "HSE06": 0.05, "methods_agree_on_the_sign": "yes"}, "the wurtzite phase's d33 with its plane clamped, in pm/V": {"r²SCAN+rVV10": 0.4, "r²SCAN": 0.37, "PBEsol": 0.44, "LDA": 0.47, "HSE06": 0.33, "methods_agree_on_the_sign": "yes"}, "the wurtzite phase's thickness coupling kt², in %": {"r²SCAN+rVV10": 0.4, "r²SCAN": 0.3, "PBEsol": 0.3, "LDA": 0.4, "HSE06": 0.2, "methods_agree_on_the_sign": "yes"}, "the wurtzite phase's C33, in GPa": {"r²SCAN+rVV10": -36, "r²SCAN": -35, "PBEsol": -34, "LDA": -37, "HSE06": -36, "methods_agree_on_the_sign": "yes"}}, "r²SCAN+rVV10_structure_of_the_wurtzite_phase": {"cell_A": [[9.585, 0.0, 0.0], [0.0, 11.068, 0.0], [0.0, 0.0, 10.383]], "fractional_positions": {"Ga": "0.0000 0.0019 0.0004; 0.1663 0.2489 0.0003; 0.9991 0.1679 0.2502; 0.1633 0.4153 0.2524; 0.0015 0.0013 0.4990; 0.1674 0.2505 0.4979; 0.9996 0.1674 0.7491; 0.1621 0.4123 0.7516; 0.9996 0.4986 0.0016; 0.1624 0.7525 0.0025; 0.0061 0.6630 0.2514; 0.1671 0.9186 0.2523; 0.9992 0.4968 0.5004; 0.1649 0.7529 0.4937; 0.9960 0.6634 0.7498; 0.1661 0.9225 0.7512; 0.3327 0.0017 0.9996; 0.4999 0.2496 0.0001; 0.3321 0.1679 0.2519; 0.4964 0.4115 0.2539; 0.4987 0.2487 0.4996; 0.3344 0.1664 0.7488; 0.3331 0.4937 0.0042; 0.5018 0.7529 0.9973; 0.3281 0.6639 0.2539; 0.4987 0.9236 0.2529; 0.4975 0.7553 0.4955; 0.5006 0.9235 0.7502; 0.6673 0.0019 0.0001; 0.8329 0.2489 0.0006; 0.6680 0.1678 0.2506; 0.6669 0.0013 0.4996; 0.8333 0.2502 0.4994; 0.6652 0.1678 0.7487; 0.8323 0.4155 0.7489; 0.6656 0.4964 0.9949; 0.8360 0.7519 0.9947; 0.8351 0.9231 0.2518; 0.6673 0.4921 0.5043; 0.8383 0.7528 0.5009; 0.6727 0.6644 0.7496; 0.8341 0.9190 0.7497", "Zn": "0.3325 0.0024 0.5007; 0.5034 0.4118 0.7514; 0.3329 0.4964 0.4951; 0.8394 0.4119 0.2536", "Nb": "0.3332 0.6659 0.7459; 0.6679 0.6657 0.2477", "N": "0.0011 0.9998 0.1875; 0.1658 0.2497 0.1872; 0.9992 0.1661 0.4383; 0.1597 0.4147 0.4374; 0.9997 0.0004 0.6882; 0.1665 0.2492 0.6880; 0.0001 0.1666 0.9371; 0.1660 0.4160 0.9390; 0.0048 0.5034 0.1856; 0.1679 0.7512 0.1883; 0.9992 0.6653 0.4390; 0.1603 0.9153 0.4367; 0.0002 0.4994 0.6902; 0.1632 0.7509 0.6885; 0.0004 0.6667 0.9375; 0.1657 0.9163 0.9395; 0.3329 0.0004 0.1875; 0.5004 0.2483 0.1880; 0.3326 0.1725 0.4356; 0.5063 0.4142 0.4377; 0.3327 0.9985 0.6956; 0.4994 0.2439 0.6857; 0.3330 0.1671 0.9387; 0.4989 0.4162 0.9456; 0.3327 0.4996 0.1912; 0.4980 0.7504 0.1876; 0.3335 0.6729 0.4397; 0.5072 0.9160 0.4364; 0.3253 0.5046 0.6959; 0.5047 0.7508 0.6872; 0.3328 0.6661 0.9378; 0.5006 0.9168 0.9392; 0.6668 0.9989 0.1875; 0.8329 0.2440 0.1854; 0.6679 0.1657 0.4380; 0.8332 0.4162 0.4452; 0.6683 0.9993 0.6884; 0.8331 0.2491 0.6890; 0.6660 0.1663 0.9372; 0.8334 0.4163 0.9384; 0.6603 0.5044 0.1865; 0.8363 0.7511 0.1871; 0.6679 0.6656 0.4360; 0.8337 0.9166 0.4385; 0.6713 0.5036 0.6890; 0.8347 0.7518 0.6883; 0.6674 0.6673 0.9400; 0.8337 0.9174 0.9384"}}, "run_times": ["one phase's search with PET-MAD, and its r²SCAN+rVV10 relaxations in our DFT code, 2 runs (96 atoms): 143 to 323 s each on 8 vCPUs (AMD EPYC).", "r²SCAN+rVV10 relaxations and responses to fields and strains, for 1 phase, in our DFT code (96 atoms): 118 s on one H200.", "the phases relaxed again in r²SCAN, in our DFT code, with steps from PET-MAD (96 atoms): 87 s on 8 vCPUs (AMD EPYC).", "r²SCAN relaxations and responses to fields and strains, for 1 phase, in our DFT code (96 atoms): 69 s on one H200.", "the phases relaxed again in PBEsol, in our DFT code, with steps from PET-MAD (96 atoms): 43 s on 8 vCPUs (AMD EPYC).", "PBEsol relaxations and responses to fields and strains, for 1 phase, in our DFT code (96 atoms): 66 s on one H200.", "the phases relaxed again in LDA, in our DFT code, with steps from PET-MAD (96 atoms): 58 s on 8 vCPUs (AMD EPYC).", "LDA relaxations and responses to fields and strains, for 1 phase, in our DFT code (96 atoms): 51 s on one H200.", "HSE06 relaxations and responses to fields and strains, for 1 phase, in our DFT code (96 atoms): 177 s on one H200."]}